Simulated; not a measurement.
{"title": "Ru dissolved in Ta₂C", "series": ["Guests in Ta₂C, between the sites", "Guests in Ta₂C, on the C site", "Guests in Ta₂C, on the Ta site", "Ru in conducting carbides, between the sites", "Ru in conducting carbides, on a metal's site", "Ru in conducting carbides, on a non-metal's site"], "method": "Plane-wave PAW DFT in our DFT code, in a neutral periodic cell of the ideal crystal, of fixed size, at 0 K, with no zero-point energy or spin–orbit coupling. The learned potential PET-OMat-S 1.0 proposed starting structures, and gives none of the values. r²SCAN relaxed them with quicker settings: a 2×2×2 k-mesh, a smearing of 0.2 eV, coarser grids, larger cores for a host's late metals, and plane waves that fade out around 390 eV. r²SCAN's energies are single points at those structures, on a 6×6×6 mesh (interpolated from a coarser one) with that cutoff at 450 eV and a search for lower electronic and magnetic states, and are extrapolated from a smearing of 0.1 eV to none. PBEsol, RPBE and optB86b-vdW gave single points on the coarse mesh, with spin only where r²SCAN has moments and with those structures stretched to each one's own lattice, and take r²SCAN's correction for the mesh. As a second code, VASP repeated r²SCAN's single points on the coarse mesh, at 600 eV and with its own PAW datasets, and takes the same correction. It's left out where its run seems to have lost the guest's moment, or didn't converge. Tantalum has 13 valence electrons.", "definitions": "A solution energy is that of putting one guest atom in the crystal, and is positive where that costs energy. The guest comes from hexagonal close-packed Ru. A removed host atom goes to a reservoir at either of two limits. Each is where the host meets that pure element (body-centred cubic Ta; diamond) or, if that comes first, where the other element's vacancies cost nothing. Each method has its own limits, which are named as in r²SCAN. These are outer bounds, which ignore antisites, the host's other compounds and any that the guest would form. A relaxation volume is by how much the defect would swell the crystal at a fixed shape (which the bulk modulus also assumes), from the cell's pressure. The strain energy is roughly what that swelling would take off the solution energy, and hasn't been taken off. A route's highest saddle includes the making of any vacancy, and so is its activation energy in equilibrium, along its easiest direction. Routes and sites that aren't listed aren't compared, and may be lower.", "known_errors": "These solution energies haven't been checked against measurements. Interstitials' barriers in compounds haven't been checked against measurements. In compounds, activation energies were on average 51% off the measured ones, and 9 of 10 were too high. That misses our mark for the values. In tests, a final mesh 1.6 times as dense moved 9 solution energies by 0.03 eV on average (0.9% of their size, and 0.06 eV at most). Cells of twice the size moved 15 solution energies by 0.05 eV on average (1.4% of their size, and 0.19 eV at most). VASP in our DFT code's place moved 9 solution energies by 0.01 eV on average (0.3% of their size, and 0.03 eV at most).", "doubts": ["Some of these results are doubtful; see the notes after them."], "host": {"name": "Ta₂C", "structure": "anti-CdI₂ type", "space_group": "P-3m1 (164)", "r²SCAN lattice constants, Å": [3.11, 3.11, 4.942], "r²SCAN bulk modulus, GPa": 270, "supercell": "108 sites, at least 11.85 Å from their images", "formation energy, eV per atom": {"r²SCAN": -0.73, "PBEsol": -0.67, "RPBE": -0.66, "optB86b-vdW": -0.66, "r²SCAN in VASP": -0.73}, "r²SCAN mean Bader charges, e": {"Ta": 1.0, "C": -2.01}, "r²SCAN chemical potentials, in eV from the pure elements'": {"Ta-rich": {"Ta": 0.0, "C": -2.19}, "C-rich": {"Ta": -1.1, "C": 0.0}}}, "sites": {"on the Ta site": {"solution energy, eV": {"against pure Ta": {"r²SCAN": 1.86, "PBEsol": 1.59, "RPBE": 1.62, "optB86b-vdW": 1.63, "r²SCAN in VASP": 1.86}, "Ta-rich": {"r²SCAN": 1.86, "PBEsol": 1.59, "RPBE": 1.62, "optB86b-vdW": 1.63, "r²SCAN in VASP": 1.86}, "C-rich": {"r²SCAN": 0.76, "PBEsol": 0.59, "RPBE": 0.63, "optB86b-vdW": 0.63, "r²SCAN in VASP": 0.77}}, "agreement": "r²SCAN, PBEsol, RPBE and optB86b-vdW put its value against pure Ta from 1.59 to 1.86 eV, a spread of 15% of r²SCAN's value.", "in r²SCAN": {"guest's nearest atoms' distances, Å": {"C": [2.17, 2.17, 2.17]}, "guest's moment, μB": 0.0, "relaxation volume, Å³": -3.4, "those distances in the perfect crystal, Å": {"C": [2.19, 2.19, 2.19]}, "guest's distance from the site, Å": 0.07, "largest move of a host atom, Å": 0.03, "strain energy of the fixed cell, eV": 0.01, "atoms around the guest (x y z from it, Å)": "C 0.00 1.82 1.19; C -1.58 -0.91 1.19; C 1.58 -0.91 1.19; Ta -1.54 0.89 2.41; Ta 1.54 0.89 2.41; Ta 0.00 -1.78 2.41; Ta -1.54 0.89 -2.50; Ta 1.54 0.89 -2.50; Ta 0.00 -1.78 -2.50; Ta 1.54 2.67 -0.07; Ta -1.54 2.68 -0.07; Ta -1.55 -2.67 -0.07; Ta -3.08 -0.01 -0.07; Ta 3.08 -0.01 -0.07; Ta 1.55 -2.67 -0.07"}}, "on the C site": {"solution energy, eV": {"against pure C": {"r²SCAN": 7.21, "PBEsol": 7.06, "RPBE": 6.78, "optB86b-vdW": 6.96, "r²SCAN in VASP": 7.19}, "Ta-rich": {"r²SCAN": 5.02, "PBEsol": 5.06, "RPBE": 4.79, "optB86b-vdW": 4.97, "r²SCAN in VASP": 5.01}, "C-rich": {"r²SCAN": 7.21, "PBEsol": 7.06, "RPBE": 6.78, "optB86b-vdW": 6.96, "r²SCAN in VASP": 7.19}}, "agreement": "r²SCAN, PBEsol, RPBE and optB86b-vdW put its value against pure C from 6.78 to 7.21 eV, a spread of 6% of r²SCAN's value.", "in r²SCAN": {"guest's nearest atoms' distances, Å": {"Ta": [2.25, 2.25, 2.34, 2.89]}, "guest's Bader charge, e": -1.56, "guest's Bader volume, Å³": 19.1, "guest's moment, μB": 0.0, "relaxation volume, Å³": 16.3, "those distances in the perfect crystal, Å": {"Ta": [2.19, 2.19, 2.19, 2.19, 2.19, 2.19]}, "guest's distance from the site, Å": 1.19, "largest move of a host atom, Å": 0.51, "strain energy of the fixed cell, eV": 0.15, "atoms around the guest (x y z from it, Å)": "Ta 2.03 -0.96 0.15; Ta -2.03 -0.96 0.15; Ta 0.00 2.34 0.14; Ta 0.00 -1.67 -2.36; Ta 0.00 -1.66 2.50; Ta 1.55 1.02 -2.36; Ta -1.55 1.02 -2.36; Ta 1.54 1.01 2.50; Ta -1.54 1.01 2.50; C 1.60 -2.61 -1.18; C -1.60 -2.61 -1.18; C 3.20 0.14 -1.22; C -3.20 0.14 -1.22; Ta 0.00 -3.44 0.05; C 1.59 2.87 -1.18; C -1.59 2.87 -1.18"}}, "added, as an interstitial": {"solution energy, eV": {"r²SCAN": 6.02, "PBEsol": 5.7, "RPBE": 5.65, "optB86b-vdW": 5.66, "r²SCAN in VASP": 6.01}, "agreement": "r²SCAN, PBEsol, RPBE and optB86b-vdW put it from 5.65 to 6.02 eV, a spread of 6% of r²SCAN's value.", "in r²SCAN": {"form": "The guest lies off the sites, 1.26 Å from the nearest. Empty or shared site: C (1.3 Å from the guest). An atom of C (3.6 Å from the guest) lies off the sites, 2.15 Å from an atom of Ta.", "guest's nearest atoms' distances, Å": {"Ta": [2.28, 2.28, 2.29]}, "guest's Bader charge, e": -1.59, "guest's Bader volume, Å³": 19.0, "guest's moment, μB": 0.0, "relaxation volume, Å³": 19.6, "atoms around the guest (x y z from it, Å)": "Ta 1.98 -1.12 0.07; Ta -1.99 -1.12 0.07; Ta -0.01 2.29 0.07; Ta 0.00 -1.77 -2.40; Ta 1.54 0.91 -2.40; Ta 0.00 -1.77 2.42; Ta -1.55 0.91 -2.40; Ta 1.54 0.90 2.42; Ta -1.55 0.90 2.42; C 1.60 -2.75 -1.25; C -1.61 -2.75 -1.25; C 3.20 0.01 -1.25; C 1.59 2.78 -1.25; C -3.20 0.01 -1.25; C -1.60 2.78 -1.25", "strain energy of the fixed cell, eV": 0.22}}}, "compared": {"Ta-rich": {"lowest of these sites": {"r²SCAN": "Ta site", "PBEsol": "Ta site", "RPBE": "Ta site", "optB86b-vdW": "Ta site", "r²SCAN in VASP": "Ta site"}, "each route's highest saddle over the guest on its lowest site, eV": {"as an interstitial": {"r²SCAN": 7.08, "PBEsol": 7.19, "RPBE": 6.94, "optB86b-vdW": 7.01, "r²SCAN in VASP": 7.08}, "by Ta vacancies": {"r²SCAN": 8.16, "PBEsol": 8.2, "RPBE": 7.58, "optB86b-vdW": 7.9}}, "lowest of these routes": {"r²SCAN": "as an interstitial", "PBEsol": "as an interstitial", "RPBE": "as an interstitial", "optB86b-vdW": "as an interstitial"}}, "C-rich": {"lowest of these sites": {"r²SCAN": "Ta site", "PBEsol": "Ta site", "RPBE": "Ta site", "optB86b-vdW": "Ta site", "r²SCAN in VASP": "Ta site"}, "each route's highest saddle over the guest on its lowest site, eV": {"as an interstitial": {"r²SCAN": 8.18, "PBEsol": 8.19, "RPBE": 7.93, "optB86b-vdW": 8.0, "r²SCAN in VASP": 8.17}, "by Ta vacancies": {"r²SCAN": 7.06, "PBEsol": 7.2, "RPBE": 6.59, "optB86b-vdW": 6.9}}, "lowest of these routes": {"r²SCAN": "by Ta vacancies", "PBEsol": "by Ta vacancies", "RPBE": "by Ta vacancies", "optB86b-vdW": "by Ta vacancies"}}}, "notes_on_the_results": {"doubts": ["The route by Ta vacancies has doubts, which its own record lists."]}, "run_times": ["r²SCAN relaxation of the perfect supercell, in our DFT code (108 atoms): 64 s on 16 vCPUs (AMD EPYC).", "r²SCAN single points at the full cutoff, on the fine mesh with a search for lower electronic states, and on the coarse mesh, in our DFT code, 5 runs (108 to 109 atoms): 654 to 1,092 s each on 16 vCPUs (AMD EPYC).", "single points in PBEsol, RPBE, optB86b-vdW, in our DFT code, 3 runs (108 atoms): 95 to 185 s each on 8 vCPUs (AMD EPYC).", "relaxations of a reference crystal or molecule in each functional, in our DFT code, 8 runs (1 to 8 atoms): 5 to 25 s each on 8 vCPUs (AMD EPYC).", "a search for single sites' forms with the learned potential PET-OMat-S 1.0, which only proposes structures, 2 runs (108 atoms): 43 to 89 s each on 4 vCPUs (Intel Xeon).", "r²SCAN relaxations of one site, in our DFT code, 2 runs (108 atoms): 248 to 578 s each on 8 vCPUs (AMD EPYC, Intel Xeon).", "a search for forms and paths with the learned potential PET-OMat-S 1.0, which only proposes structures (109 atoms): 1,661 s on 8 vCPUs (AMD EPYC).", "a stretch of the search for the lowest path, which is many r²SCAN relaxations and elastic bands, in our DFT code, 2 runs (109 atoms): 2,367 to 2,840 s each on 16 vCPUs (AMD EPYC).", "r²SCAN single points at the full cutoff, on the fine mesh with a search for lower electronic states, and on the coarse mesh, in our DFT code (109 atoms): 33 s on one H100.", "single points in PBEsol, RPBE, optB86b-vdW, in our DFT code (109 atoms): 21 s on one H100.", "single points in HSE06, in our DFT code (109 atoms): 51 s on one H100."]}